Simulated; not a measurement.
{"material": "W(110) on MoO₂(010) (tugarinovite structure)", "family": "metal films on ceramics with which they would react", "design": {"metal": "W(110)", "substrate": "MoO2(010)"}, "interface": "W(110) on MoO₂(010) (tugarinovite structure)", "metal_structure": "bcc", "model": "A clean film on a clean face, at 0 K. It is strained to a common cell with at least six of its atoms to a layer, and never to a smaller one or a multiple of that, even where the two lattices match, so it usually meets the face at many different sites. The work of adhesion is the work to part them, or twice the metal's surface energy if that is less. The contact angle follows from it by the Young–Dupré equation.", "method": "r²SCAN+rVV10 with PAW at 450 eV, in the DFT code. The learned potential PET-MAD searched for the face's reconstruction and the film's placing, and DFT relaxed the lowest that it found, with the ceramic's lower half held and the film's outer layers rigid. There is no dipole correction. Each material's crystal and surface energy, and an insulator's band edges, were calculated once beforehand, and aren't among this design's timed runs.", "check_against_measurements": {"summary": "This method failed its check. On 45 pairs that would react, changes in the work of adhesion were 1.3 J/m² from those of liquid drops, mostly read at second hand, where 0.45 was allowed and predicting none gives 0.94. Under half of the large changes had the right sign. The drops' works were divided by 0.78, for temperature. A real drop lies on the products of its reaction, while this film lies on the unreacted crystal. The angle was not scored, and the height and any barrier are unchecked.", "properties": {}}, "known_limit": "There is no Hubbard U, and no spin unless the metal is a magnet, so the oxide's metal ions at the cut face may be poorly described.", "work_of_adhesion_J_per_m2": 3.28, "work_to_part_J_per_m2": 3.28, "work_to_part_before_sides_relax_J_per_m2": 5.81, "work_to_part_by_PET_MAD_J_per_m2": 2.12, "given_back_as_sides_relax_J_per_m2": {"film": 0.17, "ceramic": 2.36}, "contact_angle_degrees": 99, "metal_surface_energy_J_per_m2": 3.91, "ceramic_surface_energy_mean_of_both_faces_J_per_m2": 2.05, "first_layer_above_highest_ceramic_atom_angstrom": 1.39, "first_layer_to_nearest_ceramic_atom": {"W–O": {"least_angstrom": 1.96, "mean_angstrom": 2.22, "film_atoms": 12, "film_atoms_near_the_least": 10, "near_means_within_angstrom": 0.35}, "W–Mo": {"least_angstrom": 2.7, "mean_angstrom": 2.94, "film_atoms": 12, "film_atoms_near_the_least": 8, "near_means_within_angstrom": 0.35}}, "in_the_top_angstrom_of_a_cell_of_the_bare_face": "2 O", "area_angstrom2": 80.6, "film_principal_strains": [0.0091, -0.0584], "angle_as_laid_between_film_shortest_in_plane_bond_and_face_shortest_repeat_degrees": 0.0, "k_mesh": [5, 2, 1], "crystals": ["MoO₂ is indexed in P21/c, with a = 5.522 Å, b = 4.864 Å, c = 5.625 Å, β = 120.2°, as DFT relaxed it. It started from the Materials Project's entry mp-559140, which PET-MAD relaxed first."], "structure_relaxed_by_PET_MAD": {"cell_angstrom": [[-2.775, 4.774, 0.0], [-11.326, -9.549, 0.0], [0.0, 0.0, 28.931]], "elements": ["O", "O", "O", "O", "O", "O", "Mo", "Mo", "Mo", "Mo", "Mo", "Mo", "O", "O", "O", "O", "O", "O", "O", "O", "O", "O", "O", "O", "Mo", "Mo", "Mo", "Mo", "Mo", "Mo", "O", "O", "O", "O", "O", "O", "O", "O", "O", "O", "O", "O", "Mo", "Mo", "Mo", "Mo", "Mo", "Mo", "O", "O", "O", "O", "O", "O", "O", "O", "O", "O", "O", "O", "Mo", "Mo", "Mo", "Mo", "Mo", "Mo", "O", "O", "O", "O", "O", "O", "W", "W", "W", "W", "W", "W", "W", "W", "W", "W", "W", "W", "W", "W", "W", "W", "W", "W", "W", "W", "W", "W", "W", "W", "W", "W", "W", "W", "W", "W", "W", "W", "W", "W", "W", "W", "W", "W", "W", "W", "W", "W", "W", "W", "W", "W", "W", "W"], "positions_angstrom": [[-4.061, 2.429, 5.5], [-6.912, -2.346, 5.5], [-9.763, -7.12, 5.5], [-0.707, 0.467, 5.949], [-6.332, 0.467, 5.949], [-9.183, -4.307, 5.949], [-4.832, 1.292, 6.766], [-7.683, -3.482, 6.766], [-10.533, -8.257, 6.766], [-3.63, 3.603, 6.934], [-6.48, -1.171, 6.934], [-9.331, -5.946, 6.934], [-4.733, -0.58, 7.657], [-7.584, -5.354, 7.657], [-13.209, -5.354, 7.657], [-3.173, 1.88, 7.828], [-6.023, -2.894, 7.828], [-11.648, -2.894, 7.828], [-5.963, 1.842, 8.226], [-8.814, -2.933, 8.226], [-11.665, -7.707, 8.226], [-2.015, -0.525, 8.269], [-7.64, -0.525, 8.269], [-10.491, -5.299, 8.269], [-3.651, -1.298, 9.26], [-9.276, -1.298, 9.26], [-12.127, -6.073, 9.26], [-1.968, 1.31, 9.29], [-4.818, -3.465, 9.29], [-10.444, -3.465, 9.29], [-3.64, 0.527, 10.223], [-6.491, -4.247, 10.223], [-12.116, -4.247, 10.223], [-2.396, 2.928, 10.324], [-5.246, -1.846, 10.324], [-8.097, -6.62, 10.324], [-2.45, -1.848, 10.667], [-8.056, -1.865, 10.68], [-10.911, -6.614, 10.648], [-0.837, 0.547, 10.742], [-6.466, 0.521, 10.759], [-9.305, -4.259, 10.736], [-4.784, 1.265, 11.694], [-7.588, -3.522, 11.669], [-10.488, -8.244, 11.675], [-3.66, 3.505, 11.752], [-6.453, -1.309, 11.792], [-9.314, -6.075, 11.748], [-4.738, -0.547, 12.534], [-7.628, -5.346, 12.704], [-13.283, -5.249, 12.643], [-3.152, 1.872, 12.665], [-6.028, -2.993, 12.745], [-11.687, -2.948, 12.764], [-5.978, 1.79, 13.228], [-8.833, -3.05, 13.182], [-11.704, -7.645, 13.189], [-1.923, -0.506, 13.282], [-7.605, -0.596, 13.276], [-10.432, -5.342, 13.209], [-3.559, -1.334, 14.297], [-9.264, -1.412, 14.13], [-12.184, -5.983, 14.111], [-2.046, 1.348, 14.201], [-4.83, -3.527, 14.312], [-10.497, -3.586, 14.166], [-3.853, 0.659, 14.704], [-6.632, -4.359, 15.173], [-12.634, -4.002, 15.192], [-14.057, -6.218, 15.07], [-5.488, -1.582, 14.742], [-11.106, -1.808, 15.219], [-14.3, -4.51, 16.525], [-15.711, -2.215, 16.594], [-17.467, -4.133, 16.615], [-19.244, -5.992, 16.66], [-20.955, -7.835, 16.728], [-22.572, -9.833, 16.658], [-24.09, -11.951, 16.582], [-16.066, -6.399, 16.644], [-17.723, -8.328, 16.708], [-22.259, -5.458, 16.586], [-23.871, -7.509, 16.612], [-25.45, -9.66, 16.572], [-12.884, -4.585, 18.871], [-14.251, -2.194, 18.917], [-15.886, -4.196, 18.914], [-17.572, -6.159, 18.929], [-19.274, -8.113, 18.915], [-20.946, -10.096, 18.892], [-22.593, -12.108, 18.896], [-17.287, -1.815, 18.897], [-18.96, -3.787, 18.926], [-20.666, -5.725, 18.96], [-22.332, -7.693, 18.945], [-23.962, -9.712, 18.916], [-14.421, -4.356, 21.196], [-15.808, -1.968, 21.196], [-17.465, -3.958, 21.196], [-19.121, -5.947, 21.196], [-20.778, -7.937, 21.196], [-22.434, -9.926, 21.196], [-24.091, -11.915, 21.196], [-16.078, -6.345, 21.196], [-17.734, -8.334, 21.196], [-22.165, -5.549, 21.196], [-23.822, -7.539, 21.196], [-25.478, -9.528, 21.196], [-12.899, -4.555, 23.431], [-14.286, -2.168, 23.431], [-15.943, -4.157, 23.431], [-17.599, -6.146, 23.431], [-19.256, -8.136, 23.431], [-20.912, -10.125, 23.431], [-22.569, -12.114, 23.431], [-17.33, -1.77, 23.431], [-18.987, -3.759, 23.431], [-20.643, -5.748, 23.431], [-22.3, -7.738, 23.431], [-23.956, -9.727, 23.431]]}, "structure_relaxed_by_DFT": {"cell_angstrom": [[-2.775, 4.774, 0.0], [-11.326, -9.549, 0.0], [0.0, 0.0, 28.931]], "elements": ["O", "O", "O", "O", "O", "O", "Mo", "Mo", "Mo", "Mo", "Mo", "Mo", "O", "O", "O", "O", "O", "O", "O", "O", "O", "O", "O", "O", "Mo", "Mo", "Mo", "Mo", "Mo", "Mo", "O", "O", "O", "O", "O", "O", "O", "O", "O", "O", "O", "O", "Mo", "Mo", "Mo", "Mo", "Mo", "Mo", "O", "O", "O", "O", "O", "O", "O", "O", "O", "O", "O", "O", "Mo", "Mo", "Mo", "Mo", "Mo", "Mo", "O", "O", "O", "O", "O", "O", "W", "W", "W", "W", "W", "W", "W", "W", "W", "W", "W", "W", "W", "W", "W", "W", "W", "W", "W", "W", "W", "W", "W", "W", "W", "W", "W", "W", "W", "W", "W", "W", "W", "W", "W", "W", "W", "W", "W", "W", "W", "W", "W", "W", "W", "W", "W", "W"], "positions_angstrom": [[-4.061, 2.429, 5.5], [-6.912, -2.346, 5.5], [-9.763, -7.12, 5.5], [-0.707, 0.467, 5.949], [-6.332, 0.467, 5.949], [-9.183, -4.307, 5.949], [-4.832, 1.292, 6.766], [-7.683, -3.482, 6.766], [-10.533, -8.257, 6.766], [-3.63, 3.603, 6.934], [-6.48, -1.171, 6.934], [-9.331, -5.946, 6.934], [-4.733, -0.58, 7.657], [-7.584, -5.354, 7.657], [-13.209, -5.354, 7.657], [-3.173, 1.88, 7.828], [-6.023, -2.894, 7.828], [-11.648, -2.894, 7.828], [-5.963, 1.842, 8.226], [-8.814, -2.933, 8.226], [-11.665, -7.707, 8.226], [-2.015, -0.525, 8.269], [-7.64, -0.525, 8.269], [-10.491, -5.299, 8.269], [-3.651, -1.298, 9.26], [-9.276, -1.298, 9.26], [-12.127, -6.073, 9.26], [-1.968, 1.31, 9.29], [-4.818, -3.465, 9.29], [-10.444, -3.465, 9.29], [-3.64, 0.527, 10.223], [-6.491, -4.247, 10.223], [-12.116, -4.247, 10.223], [-2.396, 2.928, 10.324], [-5.246, -1.846, 10.324], [-8.097, -6.62, 10.324], [-2.458, -1.843, 10.69], [-8.066, -1.866, 10.683], [-10.919, -6.606, 10.658], [-0.843, 0.549, 10.739], [-6.474, 0.524, 10.76], [-9.315, -4.253, 10.728], [-4.792, 1.26, 11.698], [-7.602, -3.523, 11.66], [-10.493, -8.237, 11.672], [-3.652, 3.504, 11.751], [-6.465, -1.311, 11.784], [-9.323, -6.069, 11.736], [-4.744, -0.54, 12.504], [-7.649, -5.314, 12.7], [-13.287, -5.226, 12.644], [-3.107, 1.832, 12.608], [-6.02, -3.037, 12.719], [-11.658, -2.955, 12.725], [-5.949, 1.768, 13.239], [-8.841, -3.044, 13.146], [-11.674, -7.625, 13.178], [-1.889, -0.521, 13.254], [-7.62, -0.64, 13.243], [-10.448, -5.351, 13.189], [-3.501, -1.35, 14.299], [-9.272, -1.422, 14.09], [-12.187, -5.965, 14.097], [-1.993, 1.366, 14.181], [-4.839, -3.493, 14.259], [-10.493, -3.588, 14.13], [-3.778, 0.662, 14.669], [-6.691, -4.4, 15.181], [-12.604, -3.992, 15.142], [-14.15, -6.204, 15.101], [-5.436, -1.553, 14.701], [-11.138, -1.831, 15.196], [-14.298, -4.446, 16.487], [-15.742, -2.179, 16.597], [-17.482, -4.134, 16.601], [-19.225, -6.003, 16.61], [-20.887, -7.848, 16.72], [-22.486, -9.847, 16.615], [-24.04, -11.944, 16.548], [-16.008, -6.413, 16.553], [-17.7, -8.335, 16.652], [-22.199, -5.495, 16.54], [-23.832, -7.539, 16.597], [-25.429, -9.677, 16.539], [-12.889, -4.592, 18.798], [-14.248, -2.194, 18.865], [-15.894, -4.202, 18.841], [-17.573, -6.156, 18.864], [-19.265, -8.119, 18.859], [-20.936, -10.11, 18.837], [-22.583, -12.126, 18.825], [-17.299, -1.814, 18.852], [-18.962, -3.787, 18.88], [-20.658, -5.719, 18.918], [-22.318, -7.697, 18.889], [-23.952, -9.711, 18.863], [-14.418, -4.352, 21.141], [-15.806, -1.965, 21.141], [-17.462, -3.954, 21.141], [-19.118, -5.944, 21.141], [-20.775, -7.933, 21.141], [-22.432, -9.922, 21.141], [-24.088, -11.912, 21.141], [-16.075, -6.342, 21.141], [-17.731, -8.331, 21.141], [-22.162, -5.546, 21.141], [-23.819, -7.535, 21.141], [-25.475, -9.525, 21.141], [-12.896, -4.551, 23.376], [-14.284, -2.164, 23.376], [-15.94, -4.153, 23.376], [-17.597, -6.143, 23.376], [-19.253, -8.132, 23.376], [-20.91, -10.121, 23.376], [-22.566, -12.111, 23.376], [-17.327, -1.766, 23.376], [-18.984, -3.756, 23.376], [-20.64, -5.745, 23.376], [-22.297, -7.734, 23.376], [-23.953, -9.724, 23.376]]}, "notes_on_the_results": {"warnings": ["By PET-MAD's energies of known phases, these two would react, by 0.14 eV an atom. This is their contact before any new phase has grown."]}, "run_times": ["search of a film's placings with PET-MAD (120 atoms): 160 s on 16 vCPUs (AMD EPYC).", "r²SCAN+rVV10 relaxation of a slab, 6 runs (48 to 120 atoms): 51 to 1,581 s each on 16 vCPUs (Intel Xeon)."]}